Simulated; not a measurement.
{"formula": "EuAuAl", "space_group": "Pnma", "property": "magnetic moments under pressure", "method": {"name": "r²SCAN, from cells of slightly less and more volume with the shape and atoms relaxed, at 0 K", "program": "dft", "known_error": "In our tests of r²SCAN on three strongly magnetic metals, the net moment's fall with pressure was within 12% of the measured one in two of them, but three times too small in YFe₂, and in 29 crystals whose d ln m/d ln V was 1 or more, another meta-GGA found no magnetic order in half, and typically differed by a factor of two in the rest."}, "notes": ["The values leave out spin–orbit coupling.", "The remaining notes are on the crystal's structure and ground state.", "r²SCAN puts Eu's filled 4f levels too high, which narrows the gap of a compound of divalent Eu or closes it, and its volume can be 5% too small.", "r²SCAN can choose the wrong magnetic order in a metal."], "caution": "The crystal's structure or ground state is in some doubt; see the notes after the results.", "values": {"log_moment_slope_with_log_volume": 0.04, "hydrostatic_bulk_modulus_GPa": 71.4}, "structure": {"cell": {"a": 7.517, "b": 4.625, "c": 7.715}, "sites": [["Eu", "4c", 0.0151, 0.25, 0.1831], ["Au", "4c", 0.2984, 0.25, 0.8925], ["Al", "4c", 0.1576, 0.25, 0.5728]], "relaxed_in": "r²SCAN", "starting_structure": "a calculated one from the Materials Project"}, "ground_state": {"method": "r²SCAN", "program": "dft", "energy_above_hull_meV_per_atom": 0, "magnetic_order": "antiferromagnetic"}, "notes_on_the_results": {"notes": ["With 2% less and more volume (steps of 0.02 in ln V), and the shape and atoms relaxed, in the same magnetic order, the pressure changes by +1.50 and −1.36 GPa, which is a bulk modulus of 71.4 GPa. Each 1% of volume changes a by 0.31%, b by 0.29% and c by 0.40%.", "The integral of the spin density's size, which is 2.42 μB per atom, changes by −0.08% when squeezed and by +0.08% when stretched, so d ln m/d ln V is 0.04.", "The remaining notes are on the crystal's structure and ground state.", "Learned potentials relaxed some other structures of this formula and put them higher, and DFT didn't calculate them, so one may still be lower.", "In its magnetic order, a distortion strains the crystal by up to 0.3%, which is averaged out in the structure that is given.", "Spin–orbit coupling takes the ground state's density of states at the Fermi level from 0.57 to 0.86 per eV per atom. So large a change may come from a sharp peak, and is then unreliable."]}, "run_times": {"this_property": ["r²SCAN relaxation in a fixed cell, 7 runs (24 atoms, 160 k-points, spin-polarised): from 60 s (1 step) to 3.0 min (3 steps) on 16 vCPUs (AMD EPYC), summing to 13 min."]}}